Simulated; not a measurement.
{"formula": "YRh6Ga5", "space_group": "Cmmm", "property": "orbital make-up of the electronic states", "method": {"name": "r²SCAN, with Löwdin's projections of the states", "program": "our DFT code", "known_error": "In our tests on 61 crystals, our DFT code and VASP agreed within 0.05 eV on a centre and 1 point on a share nine times in ten, but another choice of orbitals often changes a share by 10 to 60% of itself, and typically moves a centre by 0.1 eV, or by 0.3 for an early metal's d and 0.7 for a metal's p."}, "notes": ["Our DFT code projects the states on free atoms' orbitals, made orthogonal by Löwdin's method, and our own script averages over energy, so counts and shares are approximate.", "A shell's centre is the mean energy of the middle 80% of its filled states, over all its element's atoms, and its marks are the means around their 10% and 90% points. Its count includes its share of the bonds, so a formally empty shell has one too.", "Energies are from the Fermi level, and states are counted down to −12 eV, or −17 for Y 4d, Ga 4s and Ga 4p. A shell may have gaps between its marks, so its centre is a mean and needn't be a level. Weight in a distant band can pull a mark far out, and the centre too.", "Densities of states are of both spins, and are converged to about 5%, except beside narrow peaks and in dips. Those at the Fermi level are averaged over about 0.1 eV, so beside a steep edge they take in its tail.", "The rest of the states lies in shells that aren't named, such as most elements' outer s, or in no orbital, as between the atoms. Most metals' empty p shells aren't projected on, so their neighbours' counts and shares take in part of that weight.", "The d shell of Y is wide enough to take in part of the neighbours' states, so its weight in the filled states and at the Fermi level can be too high."], "structure": {"cell": {"a": 4.285, "b": 12.877, "c": 6.305}, "sites": [["Y", "2a", 0, 0, 0], ["Rh", "4l", 0, 0.5, 0.2732], ["Rh", "8n", 0, 0.1732, 0.2603], ["Ga", "2d", 0, 0, 0.5], ["Ga", "4i", 0, 0.3313, 0], ["Ga", "4j", 0, 0.3347, 0.5]], "relaxed_in": "r²SCAN", "starting_structure": "a calculated one from the Alexandria database"}, "values": {"filled_shells": {"Y 4d": {"electrons_per_atom": 2.2, "centre_eV": -3.63, "lower_mark_eV": -7.1, "upper_mark_eV": -1.3}, "Rh 4d": {"electrons_per_atom": 8.4, "centre_eV": -2.98, "lower_mark_eV": -5.1, "upper_mark_eV": -1.5}, "Ga 4s": {"electrons_per_atom": 1.0, "centre_eV": -7.86, "lower_mark_eV": -9.8, "upper_mark_eV": -4.2}, "Ga 4p": {"electrons_per_atom": 2.0, "centre_eV": -4.33, "lower_mark_eV": -8.0, "upper_mark_eV": -1.5}}, "states_at_the_fermi_level_per_eV_per_atom": 0.34, "mean_states_per_eV_per_atom_in_ranges_from_the_fermi_level": {"−1.5 to 0 eV": 0.35, "−0.3 to 0 eV": 0.27, "0 to 0.3 eV": 0.36, "0 to 1.5 eV": 0.44}, "shares_at_the_fermi_level_percent": {"Rh 4d": 64, "Ga 4p": 21, "Y 4d": 5, "Ga 4s": 3, "the rest": 6}, "states_at_the_fermi_level_per_eV_per_atom_of_its_element": {"Y 4d": 0.21, "Rh 4d": 0.43, "Ga 4s": 0.021, "Ga 4p": 0.17}}, "ground_state": {"method": "r²SCAN", "program": "our DFT code", "energy_above_hull_meV_per_atom": 26, "magnetic_order": "none"}, "notes_on_the_results": {"notes": ["Within 1.5 eV of the Fermi level the density of states, per eV and atom and averaged over about 0.1 eV, is highest (0.99) at the lower end of that range. Within 1.5 eV of the Fermi level it is lowest (0.18) at −0.35 eV."]}, "run_times": {"this_property": ["Our DFT code, r²SCAN single point with density of states (12 atoms, 486 k-points, 2,816-point k-mesh for the density of states): 53 s on 16 vCPUs (AMD EPYC)."]}}